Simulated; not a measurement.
{"formula": "ZnS", "space_group": "P6_3mc", "property": "surface energy and band edges", "of": {"face": "(1 0 -1 3)", "terminations": ["Zn5S5, with ZnS2 at 0.41 Å beneath it as cut", "Zn2S, with S at 0.28 Å beneath it as cut"]}, "method": {"name": "r²SCAN on a slab", "program": "dft"}, "notes": ["The cut parts a slightly buckled plane of atoms, and a face that ends in the whole plane can have very different values.", "The cut breaks 11.2 Zn–S (2.33 to 2.34 Å) bonds per nm², for the two new faces together.", "The slab's two sides differ, so its energy and stress are their means, and any pair of numbers is in the order of the terminations.", "The slab is bare and stoichiometric. A learned potential (PET-OMat) chose its cut.", "The remaining notes are on the crystal's structure and ground state.", "The gap in r²SCAN is typically 20 to 30% too narrow, by our tests."], "caution": "Some of these results are doubtful; see the notes after them.", "structure": {"cell": {"a": 3.811, "c": 62.244}, "sites": [["Zn", "2a", 0, 0, 0], ["Zn", "2a", 0, 0, 0.15], ["Zn", "2a", 0, 0, 0.2999], ["Zn", "2b", "1/3", "2/3", 0.05], ["Zn", "2b", "1/3", "2/3", 0.1999], ["Zn", "2b", "1/3", "2/3", 0.3499], ["Zn", "2b", "1/3", "2/3", 0.45], ["Zn", "2b", "1/3", "2/3", 0.6], ["Zn", "2b", "1/3", "2/3", 0.7499], ["Zn", "2b", "1/3", "2/3", 0.9], ["S", "2a", 0, 0, 0.0375], ["S", "2a", 0, 0, 0.1874], ["S", "2a", 0, 0, 0.3374], ["S", "2b", "1/3", "2/3", 0.0875], ["S", "2b", "1/3", "2/3", 0.2374], ["S", "2b", "1/3", "2/3", 0.3874], ["S", "2b", "1/3", "2/3", 0.4875], ["S", "2b", "1/3", "2/3", 0.6375], ["S", "2b", "1/3", "2/3", 0.7874], ["S", "2b", "1/3", "2/3", 0.9375]], "relaxed_in": "r²SCAN", "starting_structure": "a calculated one from the Materials Project", "slab": {"atoms": 240, "thickness_A": 19.6, "surface_cell": {"a": 3.81, "b": 63.05, "gamma": 88.3}}}, "values": {"mean_surface_energy_J_per_m2": null, "ionisation_energy_eV": null, "electron_affinity_eV": null}, "ground_state": {"method": "r²SCAN", "program": "dft", "energy_above_hull_meV_per_atom": 0, "magnetic_order": "none"}, "notes_on_the_results": {"notes": ["As cut, the slab has an electric field inside, from a polar cut or from charge that passes between its sides, and it wasn't relaxed. Another termination of this face needn't have one. Such a field tilts a slab's levels, and makes its energy depend on its thickness. So its figures are unreliable, and none is given as a value."], "on_the_method": {"known_error": "None applies, since it gives no value."}}, "run_times": {"this_property": ["The learned potential PET-OMat, first guess at the structure, which DFT may not use (40 atoms): 10 s on 4 vCPUs (AMD EPYC).", "The learned potential PET-OMat, screening and relaxations of candidate slabs, 8 runs: from 8 s (at most 128 atoms) to 4.1 min (at most 200 atoms, 4 faces) on 16 vCPUs, summing to 14 min.", "r²SCAN single point, 22 runs: from 28 s (40 atoms, 48 k-points) to 21 min (240 atoms, 6 k-points, cell with vacuum) on 16 vCPUs (AMD EPYC), summing to 2.7 h.", "r²SCAN single point, 7 runs (240 atoms, 15 k-points, cell with vacuum): 12 to 27 min each on 32 vCPUs, summing to 2.3 h.", "r²SCAN relaxation in a fixed cell, 4 runs (cell with vacuum): from 3.7 min (160 atoms, 5 k-points, 6 steps) to 11 min (240 atoms, 6 k-points, 5 steps) on 16 vCPUs (AMD EPYC), summing to 27 min.", "r²SCAN single point with band energies, 2 runs (240 atoms, 8 k-points, bands at 15 k-points, cell with vacuum): 11 to 14 min each on 32 vCPUs (AMD EPYC).", "r²SCAN single point with band energies (40 atoms, 36 k-points, bands at 1 k-point): 34 s on 4 vCPUs (AMD EPYC).", "HSE06 single point (40 atoms, 36 k-points): 64 s on 32 vCPUs (AMD EPYC).", "HSE06 single point, out of memory, 2 runs (160 atoms, 5 k-points, cell with vacuum): 63 to 81 s each on 16 vCPUs (AMD EPYC).", "Together these used 143 vCPU-hours.", "These runs were for 8 cuts of its faces together."]}}